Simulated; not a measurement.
{"formula": "Mg5Zn6", "space_group": "Cmmm", "property": "relaxed structure and formation energy", "method": {"name": "r²SCAN", "program": "dft", "known_error": "On alloys and other crystals with few anions or none in our tests, it missed measured formation enthalpies by 0.05 eV per atom and volumes by 1.5% on average. Its competing phases and elements may have used any of our builds. Put on one zero, their energies agreed within 0.13 meV per atom in nine of ten, but about one magnetic run in fifty ended in another state."}, "notes": ["A learned potential took the relaxation's first steps, and DFT finished it. No distortion of lower symmetry was looked for, except any that an order of spins or orbitals brings, so the crystal may be unstable against one.", "The hull is built from a list of measured and predicted phases of these elements, in the same method. Most of those were relaxed by a learned potential and then loosely by DFT, which in a few left the potential's cell as it was.", "The states at the Fermi level are averaged over about 0.1 eV.", "A label such as Mg1 counts that element's sites, in the structure's order.", "The formation energy is relative to hcp Mg and hcp Zn.", "Our list of phases has no other structure of this formula, so none was compared."], "structure": {"cell": {"a": 4.338, "b": 28.364, "c": 3.113}, "sites": [["Mg", "2a", 0, 0, 0], ["Mg", "4i", 0, 0.373, 0], ["Mg", "4j", 0, 0.1897, 0.5], ["Zn", "4i", 0, 0.2742, 0], ["Zn", "4j", 0, 0.0896, 0.5], ["Zn", "4j", 0, 0.4565, 0.5]], "relaxed_in": "r²SCAN", "before_relaxation": {"source": "a calculated one from the Alexandria database", "space_group": "Cmmm", "cell": {"a": 4.412, "b": 28.822, "c": 3.107}, "sites": [["Mg", "2a", 0, 0, 0], ["Mg", "4i", 0, 0.3729, 0], ["Mg", "4j", 0, 0.1892, 0.5], ["Zn", "4i", 0, 0.2748, 0], ["Zn", "4j", 0, 0.0903, 0.5], ["Zn", "4j", 0, 0.4564, 0.5]]}}, "values": {"formation_energy_eV_per_atom": -0.096, "energy_above_hull_meV_per_atom": 39, "cohesive_energy_eV_per_atom": 1.68, "band_gap_eV": 0.0, "states_at_fermi_level_per_eV_per_atom": 0.25, "unenhanced_sommerfeld_coefficient_mJ_per_K2_per_mol_of_atoms": 0.59, "density_g_per_cm3": 4.45, "volume_Å3_per_atom": 17.41, "magnetic_order": "none", "dimensions_of_bonding": 3, "is_polar": false, "nearest_neighbours_Å": {"Zn–Zn": 2.47, "Mg–Zn": 2.8}, "neighbours": {"Mg1": "12 Zn (8 at 2.94 and 4 at 2.98 Å) and 2 Mg at 3.11 Å", "Mg2": "7 Zn (1 at 2.80, 2 at 2.83 and 4 at 2.87 Å) and 6 Mg (2 at 3.11 and 4 at 3.21 Å)", "Mg3": "7 Zn (1 at 2.84 and 6 at 2.86 Å) and 6 Mg (2 at 3.11 and 4 at 3.21 Å)", "Zn1": "4 Zn (2 at 2.57 and 2 at 3.11 Å) and 7 Mg (1 at 2.80 and 6 at 2.86 Å)", "Zn2": "4 Zn (2 at 2.53 and 2 at 3.11 Å, the nearest two 118° apart) and 7 Mg (1 at 2.84, 4 at 2.87 and 2 at 2.98 Å)", "Zn3": "5 Zn (1 at 2.47, 2 at 2.53 and 2 at 3.11 Å) and 6 Mg (2 at 2.83 and 4 at 2.94 Å)"}, "lowest_mixture_of_other_formulas": [{"formula": "MgZn2", "space_group": "P6_3/mmc", "share_of_atoms": 0.818, "formation_energy_eV_per_atom": -0.165, "structure_is_from": "the Materials Project"}, {"formula": "Mg", "share_of_atoms": 0.182}], "energy_above_that_mixture_meV_per_atom": 39}, "notes_on_the_results": {"notes": ["The relaxed crystal is itself among the listed phases, one from Alexandria.", "No lower state came from starting with parallel spins."]}, "run_times": {"relaxation_and_ground_state": ["The learned potential PET-MAD, first guess at the structure, which DFT may not use (11 atoms): 9 s on 4 vCPUs (AMD EPYC).", "r²SCAN single point, 5 runs (11 atoms): from 12 s (180 k-points, light settings) to 22 s (448 k-points) on 4 vCPUs (AMD EPYC), summing to 87 s.", "r²SCAN relaxation, 2 runs (11 atoms, 5 steps): 11 s (216 k-points) and 15 s (448 k-points) on 16 vCPUs (AMD EPYC).", "r²SCAN single point with band energies (11 atoms, 216 k-points, bands at 230 k-points): 11 s on 16 vCPUs (AMD EPYC).", "Together these used 16 vCPU-minutes."]}}